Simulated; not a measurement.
{"step": "RhH(PF3)4* → RhH(PF3)3* + PF3*", "covered_by": "PF3*, 3 in the cell, or 1.9 a nm²", "face": "Rh(111)", "about": "Part of a network of reactions for the thermal atomic layer deposition of Rh on itself. The slab was cut from the crystal at rev-vdW-DF2's lattice (a = 3.811 Å), and is 6.6 Å thick, with its lowest 50% of atoms held. In rev-vdW-DF2's tests of this slab with Cl, CO and an adatom, a finer k-mesh than the energies' moved an energy of adsorption by up to 0.01 eV (0.6%), a wider cell (where the site was the same) by 0.04 eV (2.1%), and more held layers by 0.06 eV (3.0%), where the percentages are of those energies' mean size. The clean slab has no moment in rev-vdW-DF2, but r²SCAN+rVV10 has a magnetic state that is 3 meV an atom lower, which isn't used.", "method": "Plane-wave PAW DFT in our DFT code. rev-vdW-DF2 made the structures and vibrations, from starts that learned potentials proposed, and r²SCAN+rVV10, optB88-vdW and RPBE are single points on those structures. optB88-vdW is close kin to rev-vdW-DF2, so their agreement shows little. RPBE has no dispersion, so it binds large fragments too weakly, to the slab and to each other. A star marks what is adsorbed. Energies are electronic, with no zero-point energy unless they say so. PET-MAD ran with D3 dispersion. The slab is Rh100, with its lowest 50 atoms held, in a cell of 1.57 nm² by 25 Å, with a dipole correction. Its k-mesh is 2×2 shifted for structures and 3×3 for energies, which are extrapolated from a Gaussian smearing of 0.2 eV. Each energy had a search for lower electronic states. rev-vdW-DF2's also tested for a magnet, and the other methods have spin only where it found one. In a bond or a structure the slab's atoms are marked (s) and the layer's (l), and z is from the slab's highest atom under the layer alone. Atoms count as bonded within 1.22 times the sum of their covalent radii plus 0.1 Å, and hollows of different stacking aren't told apart. Wavenumbers are with the slab held still, so by the reduced mass the stretch of a bond to one of its atoms is too low, by up to about half where that atom is much the lighter. The layer is held still too, so the stretch of a heavy atom's bond to one of its light atoms can be several times too low. The layer's copies are spectators, and whatever the equation names is added to them. Every structure has that same count, which stay whole on the slab but are arranged anew, and its energy is taken against the layer alone, as its own search arranged it, which needn't be the lowest way. What is added can squeeze the spectators into the rest of a small cell, which can cost more than on a wide face at this coverage. Only a metal atom that is added, bare or in a complex, may bond to spectators, and not if one of its ligands is their like. Any other bond to one counts as another species, and so as another step. Whether such a layer would form, or last at a process's temperature, isn't tested here. Each reactant and product is at its lowest found, in a cell of its own with the whole layer. But RhH(PF3)4* was sought by landing the free molecule, so a lower form may lie behind a barrier. A path may pass through such a form, and the values still count from the given one.", "the_layer_alone_in_rev-vdW-DF2": {"copies_by_their_bonds": {"P to 1 Rh": 3}}, "search": "The learned potential PET-MAD began 18 scans and 40 guesses with the bonds half made, tried tops in 80 further arrangements of the spectators, and refined the lowest. DFT tried 3 of its lowest paths, and a lower one may exist. Moves between sites, of the spectators too, are taken to be faster than the step.", "known_errors": ["Against 15 barriers of small molecules on Ru, Rh, Ir and NiAl, derived from measurements (three are those of functionals that match molecular beams, one of them RPBE), the mean absolute error was 0.41 eV (46% of the mean size) in rev-vdW-DF2, 0.50 (55%) in r²SCAN+rVV10, 0.35 (39%) in optB88-vdW and 0.16 (18%) in RPBE. On average rev-vdW-DF2 put the 7 from the gas 0.56 eV (77%) too low, the 5 splittings on the surface 0.29 eV (31%) too low and the 3 recombinations 0.28 eV (22%) too high. In rev-vdW-DF2, 29 differences between them of over 0.2 eV (0.87 on average) were 58% off, and 86% had the right sign. So rev-vdW-DF2 missed our pass mark (0.2 eV and 25%, with differences under 50% off and 85% right in sign). RPBE met it. Trends between faces are barely tested. No measured case had a halogen, a precursor or a large ligand, or was on Mo or a silicide.", "In all 26 whole reactions that were checked against tabulated enthalpies (of metal halides, carbonyls and RuO₄), all four methods put the way from the gaseous precursor to the film too far uphill, by a mean 1.6 to 1.9 eV a molecule (47% to 57% of the mean size). Their spread doesn't show this error, and how it's shared among the steps is unknown.", "That check is of clean faces. Among spectators only two values were checked, water's binding among O on Ru and CO's barrier to burning among O on Rh (with 0.44 of a layer, against the measured 0.5), and the mean absolute error was 0.18 eV (20% of the mean size) in rev-vdW-DF2, 0.33 (37%) in r²SCAN+rVV10, 0.18 (21%) in optB88-vdW and 0.27 (30%) in RPBE. These are too few for a pass.", "A lower arrangement may exist. A fragment that is no step's reactant has seldom had such a start.", "Of 161 random states and tops on covered faces, a search twice as long from another seed found one lower by over 0.1 eV for 29 (18%), by 1.12 eV at most, and only a higher one for 25. It found one for 1 of the 2 that had none.", "In 14 random cases with no spin in the narrower cells, VASP's r²SCAN+rVV10 gave the saddles' heights over their two ends within 0.008 eV of this program's on average (1.0% of their mean size), and 0.04 eV at worst."], "outcome": "The top is a saddle that was converged on DFT's forces, with a negative curvature along its mode. DFT relaxations from its two sides gave the structures before and after it. Those could stop at 0.05 eV/Å, so either may be a shelf and no true minimum.", "top_above_the_reactants_eV": {"covered": {"rev-vdW-DF2": 0.04, "r²SCAN+rVV10": 0.05, "optB88-vdW": 0.03, "RPBE": -0.01, "range": "0.06 eV, of values near zero (0.02 eV without RPBE)"}}, "top_above_the_free_molecule_eV": {"covered": {"rev-vdW-DF2": -1.86, "r²SCAN+rVV10": -2.97, "optB88-vdW": -2.01, "RPBE": 1.05, "range": "4.02 eV, 204% of their mean size (1.11 eV without RPBE)", "signs": "differ, but only by RPBE's"}, "clean": {"rev-vdW-DF2": -1.23, "r²SCAN+rVV10": -2.22, "optB88-vdW": -1.31, "RPBE": 1.43}}, "rise_of_the_top_from_the_clean_face_eV": {"rev-vdW-DF2": -0.63, "r²SCAN+rVV10": -0.75, "optB88-vdW": -0.69, "RPBE": -0.39, "range": "0.36 eV, 59% of their mean size (0.12 eV without RPBE)", "signs": "agree"}, "entrance": "PET-MAD pressed the molecule through the layer onto the slab and lifted it off in several ways, and DFT relaxed only the highest point of the lowest one or two, with the height of its centre held and springs that keep its bonds from stretching far, which can raise it. A point whose layer then moved by over 0.8 Å is passed over, so the easiest way in may be lower. It lay 4.3 Å from the slab, and at -0.22 eV against the free molecule in rev-vdW-DF2. So no clear barrier over the gas was seen, but the potential may hide one further in. The layer moved by up to 0.5 Å in that relaxation, so a point further in may lie higher.", "rates": {"about": "By transition-state theory, at kT/h over the highest in free energy of the top and the two sides, with no tunnelling, diffusion or count of equivalent paths. Where two fragments meet, a constant is per site, and is to be multiplied by both coverages. The adsorbate's atoms vibrate harmonically on a rigid slab, with imaginary modes and those under 50 cm⁻¹ raised to that, which understates the entropy of what is loosely bound. They leave out the layer's own vibrations and the entropy of its arrangements. The products apart have no energy here, so no rise to them is counted.", "°C": [200, 300, 400], "forward": {"rev-vdW-DF2_zero_point_change_to_the_top_eV": 0.0, "rev-vdW-DF2_prefactor_over_the_top_at_300_°C_per_s": "3.2e+12", "log10_rate_constant_per_s": {"rev-vdW-DF2": [12.1, 12.2, 12.2], "r²SCAN+rVV10": [12.0, 12.1, 12.1], "optB88-vdW": [12.2, 12.3, 12.3], "RPBE": [12.6, 12.6, 12.6], "range": [0.6, 0.5, 0.5], "range_without_RPBE": [0.2, 0.2, 0.2]}}, "from_the_gas": {"about": "Of an ideal gas that is trapped at every collision, and then either leaves or takes this step, on 15 sites a nm². It assumes a free way to where the path begins, which may be a ready hole in the layer, so the real chance may be orders of magnitude lower.", "collisions_per_site_and_s_at_10_Pa": [3800.0, 3400.0, 3200.0], "log10_chance_per_collision_if_the_way_in_is_free": {"rev-vdW-DF2": [0.0, 0.0, 0.0], "r²SCAN+rVV10": [0.0, 0.0, 0.0], "optB88-vdW": [0.0, 0.0, 0.0], "RPBE": [-19.3, -17.2, -15.7], "range": [19.3, 17.2, 15.7], "range_without_RPBE": [0.0, 0.0, 0.0]}}}, "in_rev-vdW-DF2": {"apart": {"RhH(PF3)4*": "Rh to 3 Rh; P to 1 Rh (×3); F to 1 Rh; H to 3 Rh"}, "along_the_path": {"before": {"eV_against_the_top_on_the_structures_mesh": -0.03, "parting_Rh1–P7_Å": 2.44, "bonded": "Rh to 3 Rh; P to 1 Rh (×3); H to 3 Rh"}, "top": {"eV_against_the_top_on_the_structures_mesh": 0.0, "parting_Rh1–P7_Å": 2.8, "bonded": "Rh to 3 Rh; P to 2 Rh; P to 1 Rh (×2); F to 1 Rh; H to 3 Rh"}, "after": {"eV_against_the_top_on_the_structures_mesh": -0.91, "parting_Rh1–P7_Å": 4.18, "bonded": "Rh to 3 Rh; P to 1 Rh (×3); F to 1 Rh; H to 3 Rh"}}, "at_the_top": {"bonds_to_the_slab_Å": {"Rh1–Rh(s)": [2.86, 2.87, 2.91], "P7–Rh(s)": [2.2, 2.93], "P11–Rh(s)": [2.29], "F12–Rh(s)": [2.31], "P15–Rh(s)": [2.28], "H18–Rh(s)": [1.78, 1.79, 1.8]}, "own_bonds_Å": {"Rh1–P3": 2.21, "F2–P3": 1.57, "P3–F4": 1.57, "P3–F5": 1.57, "Rh1–P7": 2.8, "F6–P7": 1.59, "P7–F8": 1.59, "P7–F9": 1.61, "Rh1–P11": 2.33, "F10–P11": 1.6, "P11–F12": 1.71, "P11–F13": 1.59, "Rh1–P15": 2.35, "F14–P15": 1.59, "P15–F16": 1.69, "P15–F17": 1.59, "Rh1–H18": 1.82}, "bader_charge_e": -0.43, "bader_charges_e": {"Rh1": -0.04, "F2": -0.78, "P3": 2.46, "F4": -0.78, "F5": -0.78, "F6": -0.8, "P7": 2.32, "F8": -0.79, "F9": -0.8, "F10": -0.78, "P11": 2.2, "F12": -0.76, "F13": -0.79, "F14": -0.79, "P15": 2.24, "F16": -0.78, "F17": -0.78}, "work_function_eV": {"the_layer_alone": 5.57, "with_it": 5.84}, "wavenumbers_cm-1": "55i 33 41 44 45 56 65 84 87 93 97 101 105 140 148 152 163 169 174 187 189 198 202 207 234 244 256 295 317 325 357 360 373 391 395 485 488 492 500 507 542 707 744 753 770 791 800 808 840 850 852 1080 1134 1252", "to_the_nearest_spectators_Å": ["F17–F(l) 2.74", "F16–P(l) 3.28", "F13–F(l) 3.89"], "structure_Å": "Rh1 0.00 0.00 2.43; F2 -1.25 -0.41 5.42; P3 0.02 0.07 4.63; F4 0.21 1.46 5.34; F5 1.10 -0.74 5.43; F6 1.59 2.44 3.05; P7 2.39 1.43 2.11; F8 2.81 0.30 3.15; F9 3.78 2.21 2.31; F10 -2.11 1.78 3.41; P11 -2.23 0.68 2.25; F12 -3.84 1.21 2.04; F13 -2.82 -0.60 2.98; F14 1.63 -2.30 3.09; P15 0.25 -2.33 2.29; F16 0.46 -4.00 2.10; F17 -0.83 -2.66 3.41; H18 0.07 0.03 0.61; Rh(s) 1.57 0.88 0.14; Rh(s) 0.07 -1.70 0.11; Rh(s) -1.45 0.83 0.11; Rh(s) 2.75 3.18 -0.21; Rh(s) -4.05 0.78 -0.21; F(l) -2.56 -4.71 2.85; P(l) 2.82 -6.26 2.14; F(l) -5.39 -3.52 2.92"}}, "notes": ["RhH(PF3)4* is bound differently on the clean face (Rh to 3 Rh; P to 1 Rh (×3); H to 3 Rh), so the two faces' values are of unlike states.", "The clean face's top is no saddle.", "The two faces' tops are bound in unlike ways, so their difference includes a change of path.", "In RPBE the reactant lies above the free molecule at this structure, so barriers and rates from that state mean little there."], "run_times": ["a search for a fragment's layers with the learned potential PET-MAD (144 atoms): 6,319 s on 16 vCPUs (Intel Xeon).", "anneals by molecular dynamics, and relaxations with a learned potential, and not DFT (112 atoms): 142 s on one shared H100.", "relaxations with a learned potential, and not DFT (112 atoms): 1 s on one shared H100.", "rev-vdW-DF2 relaxation of a slab in our DFT code, 4 runs (112 atoms): 99 to 334 s each on 16 vCPUs (AMD EPYC, Intel Xeon).", "rev-vdW-DF2 single point on a slab in our DFT code, with a search for lower electronic states, 3 runs (112 to 130 atoms): 57 to 2,745 s each on 16 vCPUs (AMD EPYC, Intel Xeon).", "a search for a fragment's poses with the learned potential PET-MAD (118 atoms): 1,886 s on 16 vCPUs (AMD EPYC).", "a search for a step's saddles with the learned potential PET-MAD, 2 runs (118 to 130 atoms): 1,878 to 2,038 s each on 16 vCPUs (AMD EPYC).", "a search for a fragment's poses among spectators with the learned potential PET-MAD (130 atoms): 1,843 s on 16 vCPUs (AMD EPYC).", "rev-vdW-DF2 search for a saddle and its ends in our DFT code, with the learned potential PET-MAD choosing the steps (130 atoms): 7,632 s on 16 vCPUs (Intel Xeon).", "r²SCAN+rVV10 single point on a slab in our DFT code, with a search for lower electronic states, 2 runs (112 to 130 atoms): 379 to 855 s each on 16 vCPUs (AMD EPYC, Intel Xeon).", "optB88-vdW single point on a slab in our DFT code, with a search for lower electronic states, 2 runs (112 to 130 atoms): 185 to 273 s each on 16 vCPUs (AMD EPYC, Intel Xeon).", "RPBE single point on a slab in our DFT code, with a search for lower electronic states, 2 runs (112 to 130 atoms): 81 to 93 s each on 16 vCPUs (AMD EPYC).", "rev-vdW-DF2 force constants of an adsorbate by finite differences in our DFT code, 3 runs (130 atoms): 1,800 to 2,384 s each on 16 vCPUs (Intel Xeon)."]}